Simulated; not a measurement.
{"formula": "SnO", "space_group": "P4/nmm", "property": "Seebeck coefficient against doping and temperature", "of": {"carriers": "electrons"}, "method": {"name": "Boltzmann equation at a constant relaxation time, on r²SCAN's bands with spin–orbit coupling and without rVV10", "program": "The DFT code and BoltzTraP2 26.3.1", "known_error": "In our tests on six undoped semimetals at 300 K, it had the wrong sign in four, and missed the measured coefficients by 9 to 177 μV/K. In our tests on 18 doped crystals with gaps under 1 eV in r²SCAN, it missed 76 measured coefficients by 24 μV/K in the median, and nine in ten by under 100."}, "notes": ["BoltzTraP2 interpolated the bands from 214 k-points that symmetry leaves distinct, and misses further points near the edges by about 1 meV.", "The undoped values hang on the gap, and the coefficient above all on the assumption that electrons and holes have the same relaxation time.", "Each mass is that of one parabolic band with as many electrons and the same conductivity or Seebeck coefficient. Those are of the electrons alone, and count the undoped crystal's own among them.", "The values without an axis are for grains of all orientations side by side.", "While one sign of carrier conducts, the coefficient depends on how the relaxation time changes with energy, and not on its length. The second set of values has scattering in proportion to the density of states, which in doped crystals missed measurements by more, nearly always falling short, and sometimes had the wrong sign.", "Doping only moves the Fermi level in the static crystal's bands, which is crude at 10²¹ per cm³. Phonon drag and polarons are left out, and whether the crystal can be so doped or so heated isn't calculated."], "caution": "Some of these results are doubtful; see the notes after them.", "structure": {"origin_choice": 2, "cell": {"a": 3.794, "c": 4.768}, "sites": [["Sn", "2c", 0.25, 0.25, 0.2403], ["O", "2a", 0.75, 0.25, 0]], "relaxed_in": "r²SCAN+rVV10", "starting_structure": "a measured one from the Crystallography Open Database"}, "values": {"net_doping_per_cm3": [1e+18, 1e+19, 1e+20, 1e+21], "seebeck_coefficient_microvolt_per_K": {"300 K": [-114, -138, -64, null], "600 K": [-91, -103, -110, null], "900 K": [-82, -89, -119, null]}, "seebeck_coefficient_with_scattering_by_density_of_states_microvolt_per_K": {"300 K": [-151, -131, -40, null], "600 K": [-127, -124, -77, null], "900 K": [-115, -114, -95, null]}, "seebeck_coefficient_by_axis_microvolt_per_K": {"a": {"300 K": [-151, -154, -64, null], "600 K": [-122, -129, -112, null], "900 K": [-110, -114, -127, null]}, "c": {"300 K": [-17, -85, -65, null], "600 K": [-9, -31, -104, null], "900 K": [-8, -19, -93, null]}}, "conductivity_over_relaxation_time_1e18_per_ohm_m_s": {"300 K": [1.2, 1.6, 9.8, null], "600 K": [4.0, 4.3, 10, null], "900 K": [7.7, 7.9, 12, null]}, "conductivity_over_relaxation_time_by_axis_1e18_per_ohm_m_s": {"a": {"300 K": [1.3, 1.8, 12, null], "600 K": [4.4, 4.8, 12, null], "900 K": [8.4, 8.7, 14, null]}, "c": {"300 K": [0.96, 1.2, 6.3, null], "600 K": [3.3, 3.4, 6.7, null], "900 K": [6.3, 6.4, 8.4, null]}}, "undoped_seebeck_coefficient_microvolt_per_K": {"300 K": -108, "600 K": -90, "900 K": -81}, "undoped_seebeck_coefficient_with_scattering_by_density_of_states_microvolt_per_K": {"300 K": -153, "600 K": -128, "900 K": -115}, "undoped_seebeck_coefficient_by_axis_microvolt_per_K": {"a": {"300 K": -148, "600 K": -121, "900 K": -109}, "c": {"300 K": -6, "600 K": -6, "900 K": -7}}, "undoped_conductivity_over_relaxation_time_1e18_per_ohm_m_s": {"300 K": 1.1, "600 K": 4.0, "900 K": 7.7}, "undoped_conductivity_over_relaxation_time_by_axis_1e18_per_ohm_m_s": {"a": {"300 K": 1.2, "600 K": 4.4, "900 K": 8.4}, "c": {"300 K": 0.96, "600 K": 3.3, "900 K": 6.3}}, "undoped_carriers_of_each_sign_per_cm3": {"300 K": 9.3e+18, "600 K": 3.3e+19, "900 K": 6.3e+19}, "fermi_level_above_the_conduction_band_bottom_eV": {"300 K": [0.01, 0.03, 0.16, null], "600 K": [0.04, 0.05, 0.15, null], "900 K": [0.06, 0.07, 0.15, null]}, "conductivity_mass_in_electron_masses": {"300 K": [0.28, 0.28, 0.29, null], "600 K": [0.29, 0.29, 0.29, null], "900 K": [0.3, 0.3, 0.3, null]}, "seebeck_mass_in_electron_masses": {"300 K": [0.47, 0.47, 0.47, null], "600 K": [0.48, 0.48, 0.48, null], "900 K": [0.48, 0.48, 0.49, null]}, "highest_power_factor_over_relaxation_time_1e10_W_per_m_K2_s": {"300 K": 4.7, "600 K": 13, "900 K": 22}, "doping_at_that_power_factor_per_cm3": {"300 K": 4e+19, "600 K": 1e+20, "900 K": 3e+20}, "seebeck_coefficient_at_that_power_factor_microvolt_per_K": {"300 K": -105, "600 K": -96, "900 K": -96}, "with_a_coefficient_of_at_least_100_microvolt_per_K": {"highest_power_factor_over_relaxation_time_1e10_W_per_m_K2_s": {"600 K": 13, "900 K": 22}, "doping_at_that_power_factor_per_cm3": {"600 K": 1e+20, "900 K": 2e+20}, "seebeck_coefficient_at_that_power_factor_microvolt_per_K": {"600 K": -101, "900 K": -100}}, "gap_of_these_bands_eV": 0.04}, "ground_state": {"method": "r²SCAN+rVV10", "program": "dft", "energy_above_hull_meV_per_atom": 39, "magnetic_order": "none"}, "notes_on_the_results": {"notes": ["The undoped crystal's own electrons and holes change the coefficient by 10 μV/K or more up to 10¹⁹ per cm³ at 300 K, up to 10¹⁹ at 600 K and up to 10²⁰ at 900 K, and the second set's often at heavier doping and lower temperature too. Those values hang on the gap, and on giving electrons and holes the same relaxation time. r²SCAN usually makes a gap too narrow. HSE06 gives these bands a gap of 0.27 eV.", "The bands have a gap of 0.04 eV, against a gap of 0.05 eV without spin–orbit coupling. A narrow gap or an overlap can change much with the method, and these results with it.", "Within 0.3 eV of their bottom, the conduction bands have minima at M (one valley, shared by 2 bands). Valleys with a barrier of under 15 meV between them count as one.", "If the real crystal has a gap, even HSE06 may leave it too narrow or closed, since the structure was relaxed without one, which can move the bonds that set it.", "A null Seebeck coefficient at one doping is where the Fermi level would lie over 0.5 eV beyond the gap, which wasn't calculated.", "The highest power factor is sought among the dopings of 10¹⁷ to 10²¹ per cm³ that give the coefficient the carriers' own sign, and leave the Fermi level within 0.5 eV of the gap. At 600 and 900 K its coefficient is under 100 μV/K in size, so the carriers' own conduction of heat would leave a poor thermoelectric.", "The remaining notes are on the crystal's structure and ground state.", "Only estimates put some other structures of this formula higher, so one may still be lower. They rest partly on a stored DFT result in the DFT code's r²SCAN+rVV10, and partly on structures that a learned potential relaxed, and DFT didn't.", "The ground state's bands, in r²SCAN+rVV10, touch or overlap only slightly, and that functional can close a real gap."]}, "run_times": {"this_property": ["r²SCAN single point, 2 runs (4 atoms): 2 s (150 k-points) and 2 s (588 k-points) on 4 vCPUs (AMD EPYC).", "r²SCAN single point with band energies, 2 runs (4 atoms, 320 k-points): 2 s (bands at 6 k-points) and 5 s (bands at 175 k-points) on 4 vCPUs (AMD EPYC).", "r²SCAN+SOC single point with band energies, 4 runs (4 atoms, 256 k-points): from 14 s (bands at 19 k-points) to 54 s (bands at 110 k-points) on 4 vCPUs, summing to 2.4 min.", "BoltzTraP2, band interpolation and Boltzmann transport (4 atoms, 3 bands, 214 irreducible k-points): 20 s on 4 vCPUs (AMD EPYC).", "BoltzTraP2, band interpolation and search for valleys (4 atoms, 3 bands, 214 irreducible k-points): 19 s on 4 vCPUs (AMD EPYC).", "Together these used 13 vCPU-minutes."]}}